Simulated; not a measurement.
{"formula": "CdP2", "space_group": "P4_32_12", "property": "barrier to an ion's migration", "of": {"ion": "Cd", "charge": 2, "mechanism": "vacancy", "path": "the easiest"}, "method": {"name": "HSE06 in a supercell, on paths from nudged elastic bands in the learned potential PET-MAD", "program": "The DFT code, with UPET 0.3.1 and ASE 3.30 for the paths", "known_error": "In our tests on 21 barriers of charged defects in insulators, nearly all of them vacancies, HSE06 missed the measured one by 0.16 eV on average and was too low in 17, where r²SCAN missed by 0.13 eV."}, "notes": ["The barrier is the least energy, above the lowest form of one isolated vacancy, at which the hops that were found join into an endless path. The energy to make the vacancy, its binding to other defects, and zero-point motion are left out.", "The potential's own figures and the size corrections come from structures that the learned potential PET-MAD relaxed and DFT didn't. The potential was trained on r²SCAN, and has no notion of charge.", "Each energy has its own size correction, for the strain between the defect and its periodic copies, which the potential finds in a cell of 192 atoms. By a sum over point charges, the charge's interaction with its copies makes the barrier too high by about 0.6 eV divided by the static permittivity, which wasn't calculated.", "HSE06 samples the supercell's whole zone with one special k-point.", "The search follows a limited number of forms and hops, and can miss a lower path.", "Fixed settings of the search for hops, unless a run says otherwise: BFGS relaxes the defect's forms to 0.015 eV/Å or for 150 steps, whichever comes first. Each hop is first relaxed halfway along, in up to 5 of the roomiest ways past the atoms in between. Only hops that may bear on a barrier, and a few more, get a band, by one of those ways. Another way gets one only if its middle lies below that band's top, so a lower way can be missed. A band starts with 5 to 9 images between its ends, and has springs of 1 eV/Å² and the improved tangent. FIRE moves it to 0.3 eV/Å or for 25 steps, and then, with its top image climbing and looser limits for the others, to 0.04 eV/Å or for 80 steps. A band that passes a resting place is split there. A top image that hasn't settled is then moved on its own, by BFGS. A hop is given up if its ends relax to other places, if over 0.12 eV/Å is left on its top image, or if an atom jumps over 2.2 Å between images. In a larger cell BFGS relaxes each form and saddle to 0.01 eV/Å or for 110 steps, with a saddle kept from moving along its unstable mode, or along its band if none is found. It counts as lost there if its fastest atom's distance to one of its 4 nearest neighbours changes by over 0.3 Å. Any band still running 120 minutes into the search is stopped, and so is any relaxation at 180 minutes.", "Fixed settings of the denser bands in PET-MAD: up to 12 hops that still have no saddle, and may decide the easiest path or the barrier that was asked for, get such bands from two starts, and keep the lower. Those have 7 to 35 images between their ends, whatever number the run has set, and springs of 5 eV/Å². FIRE moves them whole for up to 250 steps, and only then do their top images climb, by BFGS. They are given up 220 minutes into the search, and in this potential the search's other two limits on time are 180 minutes longer than usual.", "Fixed settings of DFT's correction of a hop: it takes up to 10 quasi-Newton steps, which start from the potential's force constants and move no atom over 0.2 Å. They end once the next is predicted to change the energy by under 0.02 eV, or 0.06 after the last that is allowed, and that change is added. A saddle whose first forces reach 0.15 eV/Å (rms) is also tested by a step off it, if any step is left. HSE06 takes its own such steps after the semilocal functional's, from that one's geometry and force constants wherever it has settled the cell.", "The remaining notes are on the crystal's structure and ground state.", "The gap in r²SCAN is typically 20 to 30% too narrow, by our tests."], "values": {"barrier_eV": 0.75, "path_crosses_the_crystal": "along ⟨110⟩, or along a like direction in a separate row", "hops_calculated_in_DFT": [{"between": "two Cd sites", "length_Å": 4.23, "saddle_above_the_lowest_form_eV": 0.75}], "neighbours_of_the_moving_ion": {"at_the_limiting_saddle": "3 P at 2.47 to 2.65 Å, 2 more P at 3.14 to 3.47 Å and 1 Cd at 3.56 Å", "nearest_other_atom_there": "P at 3.73 Å", "nearest_P_there_had_they_not_moved": "2.19 to 2.71 Å", "nearest_P_when_it_is_on_its_lattice_site": "4 at 2.55 to 2.60 Å"}, "size_correction_in_the_barrier_eV": -0.05, "by_the_learned_potential_alone": {"barrier_eV": 0.76, "energies_along_the_limiting_hop_without_size_correction_eV": [0.01, 0.17, 0.67, 0.81, 0.78, 0.76, 0.54, 0.17, 0.01], "limiting_hop_bows_by_Å": 0.7}}, "structure": {"cell": {"a": 5.317, "c": 19.838}, "sites": [["Cd", "8b", 0.1264, 0.3477, 0.2016], ["P", "8b", 0.0202, 0.0231, 0.626], ["P", "8b", 0.1925, 0.7147, 0.4348]], "relaxed_in": "r²SCAN", "starting_structure": "a calculated one from the Materials Project"}, "ground_state": {"method": "r²SCAN", "program": "dft", "energy_above_hull_meV_per_atom": 0, "magnetic_order": "none"}, "notes_on_the_results": {"notes": ["The supercell has 96 atoms and repeats every 10.6 Å, with the crystal's lattice held. The vacancy is made by removing Cd²⁺, against a uniform background charge, so no polaron goes with it. The lattice is r²SCAN's, and HSE06's own could give another barrier. The potential has no notion of charge, so its own energies may be those of another charge.", "For comparison, r²SCAN by the DFT code puts the limiting saddle 0.72 eV above the same form of the vacancy, with the same correction for the cell's size, where HSE06 has 0.75.", "On the vacancy as r²SCAN had relaxed it, HSE06 found forces of 0.08 eV/Å (rms), and took 1 step, which moved atoms by up to 0.02 Å. On the saddle as r²SCAN had relaxed it, HSE06 found forces of 0.08 eV/Å (rms), and took 1 step, which moved atoms by up to 0.03 Å.", "Of 8 candidate hops, the potential has a finished band for 5. With no correction for the cell's size, it has the limiting hop's top at 0.81 eV. The lowest hops that this calculation left to the potential are one of 4.05 Å, with its top at 1.23 eV; one of 4.40 Å, at 1.38 eV; one of 4.17 Å, at 1.47 eV. Those with no finished band include one of 5.32 Å along a, whose roughly relaxed middle lies at 2.56 eV.", "HSE06's barrier was sought only for the easiest path. In the semilocal functional, the easiest path takes 0.72 eV, and joining hops into one network in all three directions takes 1.34 eV, by a calculation that rests partly on structures which only the potential relaxed.", "In the supercell the potential has 0.81 eV for the saddle that limits its own easiest path, and on the same structures, with no atom moved, a second potential, PET-OMat, has 0.72 eV."]}, "run_times": {"this_property": ["HSE06 single point (24 atoms, 9 k-points): 18 s on 16 vCPUs (AMD EPYC).", "HSE06 single point, 4 runs (95 atoms, 1 k-point, charged cell): 81 to 89 s each on 32 vCPUs (AMD EPYC), summing to 5.7 min.", "r²SCAN single point (24 atoms, 9 k-points): 13 s on 4 vCPUs (AMD EPYC).", "r²SCAN single point, 4 runs (95 atoms, 1 k-point, charged cell): 13 to 17 s each on 16 vCPUs (AMD EPYC), summing to 63 s.", "The learned potential PET-MAD, relaxations and nudged elastic bands for a vacancy's hops, then single points of the smaller cell in PET-OMat (95 atoms, at least 5 paths, minima and saddles relaxed again with 191 atoms): 3.8 min on 16 vCPUs (AMD EPYC).", "The learned potential PET-MAD, finite-difference Hessian to precondition DFT's steps, 2 runs (95 atoms): 84 to 86 s each on 4 vCPUs (Intel Xeon).", "Together these used 4.6 vCPU-hours."]}}